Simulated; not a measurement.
{"formula": "Hf3Ge2", "space_group": "P4/mbm", "property": "relaxed structure and ground state", "method": {"name": "r²SCAN", "program": "VASP 6.6.1", "in_general": "The crystal is relaxed with density functional theory in VASP, a plane-wave PAW code, using r²SCAN, a meta-GGA functional, with spin. DFT starts from a learned potential's guess (PET-MAD or PET-OMat) where that lies near the starting structure, and from the starting structure too where the guess goes far. A few collinear magnetic orders are tried wherever a moment survives, and the relaxation keeps the starting symmetry unless such an order lowers it. All this is at 0 K, for perfectly ordered crystals, without zero-point energy, spin–orbit coupling, a Hubbard U or long-range dispersion forces. VASP gives the energies, forces and stresses, and our own optimiser moves the atoms and the cell, with the stress corrected for the finite cutoff.", "caveats": ["In tests, the formation energies of hafnium's oxides and nitrides differed by up to 0.07 eV per atom between programs that used the same functional."]}, "structure": {"cell": {"a": 7.11, "c": 3.696}, "sites": [["Hf", "2a", 0, 0, 0], ["Hf", "4h", 0.1697, 0.6697, 0.5], ["Ge", "4g", 0.3691, 0.8691, 0]], "relaxed_in": "r²SCAN", "starting_structure": "a calculated one from the Materials Project", "before_relaxation": {"space_group": "P4/mbm", "cell": {"a": 7.1, "c": 3.701}, "sites": [["Hf", "2a", 0, 0, 0], ["Hf", "4h", 0.17, 0.67, 0.5], ["Ge", "4g", 0.3695, 0.8695, 0]]}}, "values": {"volume_Å3_per_atom": 18.68, "density_g_per_cm3": 12.1, "formation_energy_eV_per_atom": -0.773, "cohesive_energy_eV_per_atom": 6.18, "band_gap_eV": 0.0, "magnetic_order": "none"}, "notes_on_the_results": {"notes": ["Relaxed Hf₃Ge₂: space group P4/mbm, 10 atoms in the primitive cell, 18.68 Å³ per atom, 12.10 g/cm³", "Neighbours: Hf1 has 4 Ge at 2.78 Å and 10 Hf (8 at 3.22 and 2 at 3.70 Å). Hf2 has 6 Ge (2 at 2.73 and 4 at 2.84 Å) and 5 Hf (4 at 3.22 and 1 at 3.41 Å). Ge has 1 Ge at 2.63 Å and 8 Hf (2 at 2.73, 2 at 2.78 and 4 at 2.84 Å).", "Formation energy: −0.773 eV per atom, from hcp Hf (space group P6_3/mmc) and Ge (space group Fd-3m).", "Cohesive energy: 6.18 eV per atom, from free atoms. The elements' own are Hf 6.43, Ge 3.87. These all leave out spin–orbit coupling, which usually lowers a free atom's energy more than a bound one's, and so would probably lower the crystal's cohesive energy.", "Magnetism: no moments. No lower state came from starting with parallel spins. The first, coarse run had moments, which died in the relaxation.", "Band gap (r²SCAN): none, so it is a metal. The density of states at the Fermi level, averaged over about 0.1 eV, is 0.60 per eV per atom."]}, "run_times": {"this_calculation": ["VASP, r²SCAN single point, 4 runs (10 atoms): from 2.3 min (160 k-points, light settings) to 5.1 min (224 k-points) on 4 vCPUs (AMD EPYC), summing to 15 min.", "The learned potential PET-OMat, finite-difference Hessian to precondition DFT's relaxation, 3 runs (10 atoms): 8 to 9 s each on 4 vCPUs (AMD EPYC), summing to 25 s.", "VASP, r²SCAN relaxation, 3 runs (10 atoms): from 2.6 min (224 k-points, 2 steps) to 20 min (108 k-points, spin-polarised, 9 steps) on 16 vCPUs (AMD EPYC), summing to 26 min.", "VASP, r²SCAN single point with band energies (10 atoms, 224 k-points, bands at 74 k-points): 2.6 min on 16 vCPUs (AMD EPYC).", "Together these used 8.6 vCPU-hours."]}}